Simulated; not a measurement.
{"formula": "CaMgZn2O4", "space_group": "I-42m", "property": "elastic stiffness", "method": {"name": "r²SCAN, from the stresses under strains of about 1% with the atoms relaxed, at 0 K", "program": "dft", "known_error": "In our tests of r²SCAN on semiconductors and insulators without moments, the bulk modulus was typically 6% from the measured one (167 crystals), and the shear modulus 4%, mostly too high (57)."}, "notes": ["The constants are the independent ones, in Voigt's notation, with x along a and y in the plane of a and b.", "The first three moduli are a polycrystal's, as Hill's means of Reuss's and Voigt's bounds, and they give the sound speeds and the Debye temperature. The hydrostatic bulk modulus is a single crystal's, in the limit of zero pressure. The minimum conductivity is Cahill's estimate of what vibrations alone would carry in the same solid fully disordered, at high temperature, and isn't the crystal's.", "An elastically stable crystal can still have unstable vibrations.", "The remaining notes are on the crystal's structure and ground state.", "The gap of an oxide of Zn, Cd, In or tetravalent Sn in r²SCAN is often half the real one."], "caution": "Some of these results are doubtful; see the notes after them.", "values": {"bulk_modulus_GPa": 105, "shear_modulus_GPa": 27.1, "young_modulus_GPa": 74.9, "poisson_ratio": 0.38, "elastically_stable": true, "elastic_constants_GPa": {"C11": 175, "C12": 110, "C13": 111, "C33": 97.8, "C44": 55.9, "C66": 45.5}, "density_g_per_cm3": 4.18, "hydrostatic_bulk_modulus_GPa": 87.2, "bulk_modulus_bounds_GPa": [87.2, 124], "shear_modulus_bounds_GPa": [15.1, 39.1], "universal_anisotropy_index": 8.3, "bulk_over_shear_modulus": 3.89, "young_moduli_along_x_y_z_GPa": [42.3, 42.3, 10.8], "linear_compressibilities_along_x_y_z_per_TPa": [-4.41, -4.41, 20.3], "longitudinal_sound_speed_km_per_s": 5.82, "transverse_sound_speed_km_per_s": 2.55, "mean_sound_speed_km_per_s": 2.88, "debye_temperature_K": 365, "minimum_lattice_thermal_conductivity_W_per_m_K": 1.1}, "structure": {"cell": {"a": 4.887, "c": 8.63}, "sites": [["Ca", "2a", 0, 0, 0], ["Mg", "2b", 0, 0, 0.5], ["Zn", "4d", 0, 0.5, 0.25], ["O", "8i", 0.227, 0.227, 0.3643]], "relaxed_in": "r²SCAN", "starting_structure": "a calculated one from the Alexandria database"}, "ground_state": {"method": "r²SCAN", "program": "dft", "energy_above_hull_meV_per_atom": 115, "magnetic_order": "none"}, "notes_on_the_results": {"notes": ["The crystal is so anisotropic that its polycrystal's moduli are only a rough guide."]}, "run_times": {"this_property": ["r²SCAN relaxation in a fixed cell for the elastic constants, 2 runs (8 atoms, 200 k-points, 4 steps): 9 s each on 16 vCPUs (AMD EPYC).", "r²SCAN relaxation in a fixed cell for the elastic constants, 3 runs (8 atoms, 200 k-points): from 7 s (1 step) to 19 s (4 steps) on 4 vCPUs (AMD EPYC), summing to 41 s.", "Together these used 7.5 vCPU-minutes."]}}